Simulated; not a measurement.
{"formula": "TlBiO2", "space_group": "C2/c", "property": "relaxed structure and formation energy", "method": {"name": "r²SCAN+rVV10", "program": "dft", "known_error": "On layered crystals in our tests, it missed measured formation enthalpies by 0.08 eV per atom and volumes by 1.9% on average. Its competing phases and elements may have used any of our builds. Put on one zero, their energies agreed within 0.13 meV per atom in nine of ten, but about one magnetic run in fifty ended in another state."}, "notes": ["A learned potential took the relaxation's first steps, and DFT finished it. No distortion of lower symmetry was looked for, except any that an order of spins or orbitals brings, so the crystal may be unstable against one.", "The values with spin–orbit coupling rest on a further run, with no atom moved. All the others leave it out. In our tests on four compounds of Pb, formation energies lay 0.12 eV per atom below measured enthalpies on average without the coupling, and 0.03 below with it.", "The hull is built from a list of measured and predicted phases of these elements, in the same method. Most of those were relaxed by a learned potential and then loosely by DFT, which in a few left the potential's cell as it was.", "Without spin–orbit coupling, which lowers free atoms of Tl, Pb, Bi and Po, the cohesive energy is too high.", "The formation energy is relative to hcp Tl, rhombohedral Bi and O₂ molecules.", "The gap in r²SCAN+rVV10 is typically 20 to 30% too narrow, by our tests."], "values": {"formation_energy_eV_per_atom": -1.079, "energy_above_hull_meV_per_atom": 31, "cohesive_energy_eV_per_atom": 3.73, "band_gap_eV": 1.35, "gap_is_direct": false, "least_direct_gap_eV": 2.24, "density_g_per_cm3": 9.05, "volume_Å3_per_atom": 20.42, "magnetic_order": "none", "formation_energy_with_spin_orbit_eV_per_atom": -0.954, "band_gap_with_spin_orbit_eV": 1.28, "least_direct_gap_with_spin_orbit_eV": 2.18, "dimensions_of_bonding": 2, "is_polar": false, "nearest_neighbours_Å": {"Bi–O": 2.14, "Tl–O": 2.54}, "neighbours": {"Tl": "4 O (2 at 2.54 and 2 at 2.57 Å) [TlO₄, all to one side, with angles of 67, 77, 103 and 121°]", "Bi": "4 O (2 at 2.14 and 2 at 2.22 Å) [BiO₄, all to one side, with angles of 76, 81, 115 and 135°]", "O": "2 Bi at 2.14 and 2.22 Å (104° apart) and 2 Tl at 2.54 and 2.57 Å"}, "shortest_distances_of_other_pairs_Å": {"Bi–Bi": 3.45, "Tl–Tl": 3.64, "Tl–Bi": 3.79}, "lowest_mixture_of_other_formulas": [{"formula": "Bi2O3", "space_group": "P2_1/c", "share_of_atoms": 0.625, "formation_energy_eV_per_atom": -1.346, "structure_is_from": "the Materials Project"}, {"formula": "Tl2O", "space_group": "R-3m", "share_of_atoms": 0.375, "formation_energy_eV_per_atom": -0.68, "structure_is_from": "the Materials Project"}], "energy_above_that_mixture_meV_per_atom": 17}, "structure": {"cell": {"a": 7.551, "b": 10.103, "c": 5.611, "beta": 130.24}, "sites": [["Tl", "4e", 0, 0.1412, 0.25], ["Bi", "4e", 0, 0.599, 0.25], ["O", "8f", 0.2283, 0.4847, 0.2302]], "relaxed_in": "r²SCAN+rVV10", "before_relaxation": {"source": "a calculated one, made by putting other elements into a structure from the Materials Project or the Crystallography Open Database and relaxing it with the learned potential PET-OMat", "space_group": "C2/c", "cell": {"a": 7.917, "b": 11.368, "c": 5.758, "beta": 130.79}, "sites": [["Tl", "4e", 0, 0.1276, 0.25], ["Bi", "4e", 0, 0.5864, 0.25], ["O", "8f", 0.2245, 0.4872, 0.2294]]}}, "notes_on_the_results": {"notes": ["Through its 4 O, Tl shares edges with 2 Tl and 2 Bi, and corners with 4 Bi. Through its 4 O, Bi shares edges with 2 Tl and 2 Bi, and corners with 4 Tl.", "The strongest bonds, judged by their lengths, form layers, and the shortest contact between those is Tl–Tl at 3.64 Å.", "The crystal lies 31 meV per atom above another structure of this formula, one from our own calculations in space group I-4. That structure has a formation energy of −1.110 eV per atom and 19.2 Å³ per atom, and is listed with 16 atoms in its primitive cell. On its own mesh of k-points, that structure's gap is 2.1 eV in r²SCAN+rVV10.", "No moments survive from a start with parallel spins.", "The band gap is indirect, from a point near k = (0.34, 0, −0.19) to the zone-boundary point k = (0, 1, 0). The least direct gap lies at a point near k = (0, 0.76, 0). Here k is in the reciprocal axes of the conventional cell."]}, "run_times": {"relaxation_and_ground_state": ["The learned potential PET-MAD, first guess at the structure, which DFT may not use (8 atoms): 12 s on 4 vCPUs (Intel Xeon).", "r²SCAN+rVV10 single point, 2 runs (8 atoms): 4 s (36 k-points) and 14 s (60 k-points, spin-polarised) on 4 vCPUs.", "r²SCAN+rVV10 relaxation (8 atoms, 60 k-points, 9 steps): 34 s on 4 vCPUs (Intel Xeon).", "r²SCAN+rVV10 relaxation (8 atoms, 224 k-points, 2 steps): 6 s on 16 vCPUs (AMD EPYC).", "r²SCAN+rVV10 single point with band energies (8 atoms, 60 k-points, bands at 120 k-points): 7 s on 16 vCPUs (Intel Xeon).", "r²SCAN+rVV10 single point with band energies, 4 runs (8 atoms, 60 k-points): from 4 s (bands at 8 k-points) to 10 s (bands at 23 k-points) on 4 vCPUs, summing to 27 s.", "r²SCAN+rVV10+SOC single point with band energies (8 atoms, 36 k-points, bands at 14 k-points): 6 s on 16 vCPUs (AMD EPYC).", "Together these used 11 vCPU-minutes."]}}